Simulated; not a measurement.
{"formula": "TiNbSi", "space_group": "Pnma", "property": "Bader charges", "method": {"name": "r²SCAN, with Bader's analysis of the density", "program": "our DFT code", "known_error": "In our tests on over 100 crystals, our DFT code's and VASP's mean charges of an element differed by 0.01 e in the median, and by about 0.3 e at most, in perchlorates, where our DFT code's match a calculation with all the electrons."}, "notes": ["A Bader charge is not an oxidation state: in a salt it's usually smaller, and in an alloy it also counts how the atoms share the space.", "Our own script averages the atoms' charges, and gives any maximum of the density on a bond between two like atoms of a non-metal or metalloid to those atoms.", "Electrons between the atoms, as in an electride, count as an atom's unless the density has a maximum there."], "structure": {"cell": {"a": 6.74, "b": 3.476, "c": 8.347}, "sites": [["Ti", "4c", 0.0495, 0.25, 0.1694], ["Nb", "4c", 0.1346, 0.25, 0.5636], ["Si", "4c", 0.2413, 0.25, 0.8617]], "relaxed_in": "r²SCAN", "starting_structure": "a calculated one from the Alexandria database"}, "values": {"mean_charges_e": {"Ti": 1.25, "Nb": 0.34, "Si": -1.59}, "mean_basin_volumes_Å3": {"Ti": 11.4, "Nb": 16.9, "Si": 20.6}}, "ground_state": {"method": "r²SCAN", "program": "our DFT code", "energy_above_hull_meV_per_atom": 78, "magnetic_order": "none"}, "notes_on_the_results": {"notes": ["The remaining notes are on the crystal's structure and ground state.", "The crystal lies 78 meV per atom above another structure of this formula, one from OQMD in space group P-62m."]}, "run_times": {"this_property": ["Our DFT code, r²SCAN single point with Bader charges (12 atoms, 420 k-points): 42 s on 4 vCPUs (AMD EPYC)."]}}